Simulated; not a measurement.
{"formula": "CuPdRhSe4", "space_group": "Imma", "property": "Bader charges", "method": {"name": "r²SCAN, with Bader's analysis of the density", "program": "our DFT code", "known_error": "In our tests on over 100 crystals, our DFT code's and VASP's mean charges of an element differed by 0.01 e in the median, and by about 0.3 e at most, in perchlorates, where our DFT code's match a calculation with all the electrons."}, "notes": ["A Bader charge is not an oxidation state: in a salt it's usually smaller, and in an alloy it also counts how the atoms share the space.", "Our own script averages the atoms' charges, and gives any maximum of the density on a bond between two like atoms of a non-metal or metalloid to those atoms.", "Electrons between the atoms, as in an electride, count as an atom's unless the density has a maximum there."], "structure": {"cell": {"a": 7.329, "b": 7.381, "c": 10.355}, "sites": [["Cu", "4e", 0, 0.25, 0.6277], ["Pd", "4a", 0, 0, 0], ["Rh", "4c", 0.25, 0.25, 0.25], ["Se", "8h", 0, 0.022, 0.2433], ["Se", "8i", 0.2341, 0.25, 0.0103]], "relaxed_in": "r²SCAN", "starting_structure": "a calculated one from the Alexandria database"}, "values": {"mean_charges_e": {"Cu": 0.47, "Pd": 0.34, "Rh": 0.38, "Se": -0.3}, "mean_basin_volumes_Å3": {"Cu": 15.7, "Pd": 15.5, "Rh": 15.2, "Se": 23.4}}, "ground_state": {"method": "r²SCAN", "program": "our DFT code", "energy_above_hull_meV_per_atom": 0, "magnetic_order": "none"}, "run_times": {"this_property": ["Our DFT code, r²SCAN single point with Bader charges (14 atoms, 300 k-points): 13 s on 16 vCPUs (AMD EPYC)."]}}